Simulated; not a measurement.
{"formula": "Ca2Si", "space_group": "Pnma", "property": "infrared spectrum", "method": {"name": "r²SCAN, from the harmonic vibrations at Γ and the Born charges", "program": "dft", "known_error": "In our tests of r²SCAN on 200 measured infrared and Raman lines of 41 crystals, half of the frequencies were within 1.6% and nine in ten within 7%, soft ones worst, but no intensity was compared with a measurement."}, "notes": ["By symmetry, the optical modes are 6Ag + 3B1g + 6B2g + 3B3g, seen in Raman spectra alone; 5B1u + 2B2u + 5B3u, seen in infrared spectra alone; and 3Au, seen in neither.", "The lines are at their harmonic, transverse frequencies. Stability away from Γ wasn't calculated. Intensities are areas, averaged over directions and for a mole of the formula as it's written. A relative one has the largest as 100, and is null where symmetry forbids the line. Brackets give the direction of the field that is absorbed. Only the main shares of the kinetic energy are given. A line with no motion named may still stretch bonds."], "caution": "Some of these results are doubtful; see the notes after them.", "values": {"infrared_active_lines": 12, "strongest_line_cm-1": 192, "its_intensity_km_per_mol": 495, "total_intensity_km_per_mol": 2135, "highest_polar_longitudinal_frequency_cm-1": 303, "lines": [{"frequency_cm-1": 94, "symmetry": "Au", "relative_intensity": null, "raman_active": false, "kinetic_energy": "Ca 70%, Si 30%"}, {"frequency_cm-1": 94, "symmetry": "B1u (∥ c)", "relative_intensity": 6, "raman_active": false, "kinetic_energy": "Ca 84%, Si 16%"}, {"frequency_cm-1": 105, "symmetry": "B3u (∥ a)", "relative_intensity": 8, "raman_active": false, "kinetic_energy": "Ca 89%"}, {"frequency_cm-1": 107, "symmetry": "B1g", "relative_intensity": null, "raman_active": true, "kinetic_energy": "Ca 92%"}, {"frequency_cm-1": 107, "symmetry": "Ag", "relative_intensity": null, "raman_active": true, "kinetic_energy": "Ca 84%, Si 16%"}, {"frequency_cm-1": 117, "symmetry": "Ag", "relative_intensity": null, "raman_active": true, "kinetic_energy": "Ca 96%"}, {"frequency_cm-1": 129, "symmetry": "B2g", "relative_intensity": null, "raman_active": true, "kinetic_energy": "Ca 99%"}, {"frequency_cm-1": 131, "symmetry": "B3g", "relative_intensity": null, "raman_active": true, "kinetic_energy": "Ca 86%"}, {"frequency_cm-1": 139, "symmetry": "Au", "relative_intensity": null, "raman_active": false, "kinetic_energy": "Ca 84%, Si 16%"}, {"frequency_cm-1": 147, "symmetry": "Ag", "relative_intensity": null, "raman_active": true, "kinetic_energy": "Ca 82%, Si 18%"}, {"frequency_cm-1": 152, "symmetry": "B3g", "relative_intensity": null, "raman_active": true, "kinetic_energy": "Ca 64%, Si 36%"}, {"frequency_cm-1": 157, "symmetry": "B2u (∥ b)", "relative_intensity": 62, "raman_active": false, "kinetic_energy": "Ca 75%, Si 25%", "motion": "stretches Ca–Si"}, {"frequency_cm-1": 157, "symmetry": "B3u (∥ a)", "relative_intensity": 19, "raman_active": false, "kinetic_energy": "Ca 91%"}, {"frequency_cm-1": 161, "symmetry": "B2g", "relative_intensity": null, "raman_active": true, "kinetic_energy": "Ca 95%"}, {"frequency_cm-1": 168, "symmetry": "B2g", "relative_intensity": null, "raman_active": true, "kinetic_energy": "Ca 93%"}, {"frequency_cm-1": 174, "symmetry": "B1u (∥ c)", "relative_intensity": 28, "raman_active": false, "kinetic_energy": "Ca 74%, Si 26%"}, {"frequency_cm-1": 178, "symmetry": "B1g", "relative_intensity": null, "raman_active": true, "kinetic_energy": "Ca 50%, Si 50%"}, {"frequency_cm-1": 192, "symmetry": "B3u (∥ a)", "relative_intensity": 100, "raman_active": false, "kinetic_energy": "Si 57%, Ca 43%", "motion": "stretches Ca–Si"}, {"frequency_cm-1": 193, "symmetry": "Ag", "relative_intensity": null, "raman_active": true, "kinetic_energy": "Si 70%, Ca 30%"}, {"frequency_cm-1": 199, "symmetry": "B1u (∥ c)", "relative_intensity": 21, "raman_active": false, "kinetic_energy": "Si 74%, Ca 26%", "motion": "stretches Ca–Si"}, {"frequency_cm-1": 205, "symmetry": "Ag", "relative_intensity": null, "raman_active": true, "kinetic_energy": "Ca 74%, Si 26%", "motion": "stretches Ca–Si"}, {"frequency_cm-1": 205, "symmetry": "B3u (∥ a)", "relative_intensity": 10, "raman_active": false, "kinetic_energy": "Ca 89%"}, {"frequency_cm-1": 213, "symmetry": "B2g", "relative_intensity": null, "raman_active": true, "kinetic_energy": "Ca 60%, Si 40%"}, {"frequency_cm-1": 215, "symmetry": "B1u (∥ c)", "relative_intensity": 0, "raman_active": false, "kinetic_energy": "Ca 99%"}, {"frequency_cm-1": 224, "symmetry": "B2g", "relative_intensity": null, "raman_active": true, "kinetic_energy": "Si 72%, Ca 28%", "motion": "stretches Ca–Si"}, {"frequency_cm-1": 238, "symmetry": "Au", "relative_intensity": null, "raman_active": false, "kinetic_energy": "Si 54%, Ca 46%", "motion": "stretches Ca–Si"}, {"frequency_cm-1": 239, "symmetry": "B2u (∥ b)", "relative_intensity": 83, "raman_active": false, "kinetic_energy": "Ca 51%, Si 49%", "motion": "stretches Ca–Si"}, {"frequency_cm-1": 243, "symmetry": "B3g", "relative_intensity": null, "raman_active": true, "kinetic_energy": "Si 50%, Ca 50%", "motion": "stretches Ca–Si"}, {"frequency_cm-1": 246, "symmetry": "B1g", "relative_intensity": null, "raman_active": true, "kinetic_energy": "Ca 58%, Si 42%", "motion": "stretches Ca–Si"}, {"frequency_cm-1": 253, "symmetry": "B1u (∥ c)", "relative_intensity": 89, "raman_active": false, "kinetic_energy": "Si 57%, Ca 43%", "motion": "stretches Ca–Si"}, {"frequency_cm-1": 256, "symmetry": "Ag", "relative_intensity": null, "raman_active": true, "kinetic_energy": "Si 66%, Ca 34%", "motion": "stretches Ca–Si"}, {"frequency_cm-1": 266, "symmetry": "B3u (∥ a)", "relative_intensity": 4, "raman_active": false, "kinetic_energy": "Si 86%", "motion": "stretches Ca–Si"}, {"frequency_cm-1": 270, "symmetry": "B2g", "relative_intensity": null, "raman_active": true, "kinetic_energy": "Si 75%, Ca 25%", "motion": "stretches Ca–Si"}]}, "structure": {"cell": {"a": 7.619, "b": 4.815, "c": 9.007}, "sites": [["Ca", "4c", 0.0194, 0.25, 0.1776], ["Ca", "4c", 0.1537, 0.25, 0.5751], ["Si", "4c", 0.2534, 0.25, 0.8958]], "relaxed_in": "r²SCAN", "starting_structure": "a calculated one from the Materials Project"}, "ground_state": {"method": "r²SCAN", "program": "dft", "energy_above_hull_meV_per_atom": 0, "magnetic_order": "none"}, "notes_on_the_results": {"notes": ["The second strongest line, at 253 cm⁻¹, is 89% as strong as the strongest, so a small error could make them change places.", "The Born charges, as means over directions and each element's atoms, are 1.94 for Ca and −3.89 for Si.", "The remaining notes are on the crystal's structure and ground state.", "At its size, the gap in r²SCAN is typically 20 to 40% too narrow, by our tests, and can be under half the real one."]}, "run_times": {"this_property": ["r²SCAN DFPT Γ-point phonons, permittivity and Born charges with their ground state (12 atoms, 120 k-points, further k-points of its own for the field's response): 94 s on 16 vCPUs (AMD EPYC)."]}}